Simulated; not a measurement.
{"formula": "CsYW2O8", "space_group": "P-3m1", "property": "effective masses", "method": {"name": "r²SCAN without spin–orbit coupling or phonons, as the bare bands' conductivity masses, averaged over each edge's carriers at 300 K", "program": "The DFT code and BoltzTraP2 26.3.1", "known_error": "We have no test on bands as narrow as its holes', whose masses depend strongly on the functional, and whose real carriers often hop as small polarons, while in our tests the electrons' masses of 12 semiconductors were 8% off HSE06's."}, "notes": ["A carrier's mass is the harmonic mean over directions.", "The distance to the next band is the least at one k-point, among the states within 0.1 eV of the edge.", "Spin–orbit coupling on its heavy atoms can change the masses markedly.", "The remaining notes are on the crystal's structure and ground state.", "In a wide-gap oxide of Ti, V, Nb, Ta, Mo or W, the gap in r²SCAN is typically 0 to 15% below the measured edge of absorption, by our tests."], "structure": {"cell": {"a": 6.028, "c": 8.188}, "sites": [["Cs", "1a", 0, 0, 0], ["Y", "1b", 0, 0, 0.5], ["W", "2d", "1/3", "2/3", 0.2641], ["O", "2d", "1/3", "2/3", 0.0518], ["O", "6i", 0.1709, 0.8291, 0.3339]], "relaxed_in": "r²SCAN", "starting_structure": "a calculated one from the Open Quantum Materials Database"}, "values": {"electron_mass_mₑ": 1.4, "electron_masses_by_direction_mₑ": {"in the ab plane": 1.1, "along c": 5.0}, "electron_density_of_states_mass_mₑ": 2.5, "effective_density_of_conduction_states_at_300_K_per_cm3": 9.7e+19, "conduction_bottom_at": "Γ", "distance_to_the_next_conduction_band_eV": 0.0, "hole_mass_mₑ": 4.4, "hole_masses_by_direction_mₑ": {"in the ab plane": 4.6, "along c": 4.2}, "hole_density_of_states_mass_mₑ": 11, "effective_density_of_valence_states_at_300_K_per_cm3": 9.3e+20, "valence_top_at": "M", "distance_to_the_next_valence_band_eV": 0.0}, "ground_state": {"method": "r²SCAN", "program": "dft", "energy_above_hull_meV_per_atom": 16, "magnetic_order": "none"}, "notes_on_the_results": {"notes": ["Two bands meet at the conduction bottom, to within 5 meV.", "The remaining notes are on the crystal's structure and ground state.", "The crystal lies 16 meV per atom above another structure of this formula, one from the Materials Project in space group C2/c."]}, "run_times": {"this_property": ["r²SCAN single point with band energies, 2 runs (12 atoms, 36 k-points): 6 s (bands at 1 k-point) and 15 s (bands at 31 k-points) on 4 vCPUs (Intel Xeon).", "r²SCAN single point with band energies, 4 runs (12 atoms, 36 k-points): from 10 s (bands at 320 k-points) to 18 s (bands at 200 k-points) on 16 vCPUs, summing to 56 s.", "BoltzTraP2, band interpolation and Boltzmann transport (12 atoms, 8 bands, 368 irreducible k-points): 8 s on 4 vCPUs (AMD EPYC).", "Together these used 17 vCPU-minutes."]}}